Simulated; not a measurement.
{"formula": "BaMgAgBi2", "space_group": "I-4m2", "property": "orbital make-up of the electronic states", "method": {"name": "r²SCAN+rVV10, with Löwdin's projections of the states", "program": "our DFT code", "known_error": "In our tests on 61 crystals, our DFT code and VASP agreed within 0.05 eV on a centre and 1 point on a share nine times in ten, but another choice of orbitals often changes a share by 10 to 60% of itself, and typically moves a centre by 0.1 eV, or by 0.3 for an early metal's d and 0.7 for a metal's p."}, "notes": ["Our DFT code projects the states on free atoms' orbitals, made orthogonal by Löwdin's method, and our own script averages over energy, so counts and shares are approximate.", "A shell's centre is the mean energy of the middle 80% of its filled states, over all its element's atoms, and its marks are the means around their 10% and 90% points. Its count includes its share of the bonds, so a formally empty shell has one too.", "Energies are from the Fermi level, and states are counted down to −12 eV, or −17 for Ba 5p, Bi 6s and Bi 6p. A shell may have gaps between its marks, so its centre is a mean and needn't be a level. Weight in a distant band can pull a mark far out, and the centre too.", "Densities of states are of both spins, and are converged to about 5%, except beside narrow peaks and in dips. Those at the Fermi level are averaged over about 0.1 eV, so beside a steep edge they take in its tail.", "The rest of the states lies in shells that aren't named, such as most elements' outer s, or in no orbital, as between the atoms. Most metals' empty p shells aren't projected on, so their neighbours' counts and shares take in part of that weight.", "The empty d shell of Ba is projected on for the shares, and not for the counts.", "The d shell of Ba is wide enough to take in part of the neighbours' states, so its weight at the Fermi level can be too high.", "These states are calculated without spin–orbit coupling, which would split Ba 5p and Bi 6p."], "structure": {"cell": {"a": 4.656, "c": 13.933}, "sites": [["Ba", "2a", 0, 0, 0], ["Mg", "2c", 0, 0.5, 0.25], ["Ag", "2d", 0, 0.5, 0.75], ["Bi", "4e", 0, 0, 0.3778]], "relaxed_in": "r²SCAN+rVV10", "starting_structure": "a calculated one from the Alexandria database"}, "values": {"filled_shells": {"Ba 5p": {"electrons_per_atom": 6.0, "centre_eV": -14.06, "lower_mark_eV": -14.2, "upper_mark_eV": -13.8}, "Ag 4d": {"electrons_per_atom": 9.9, "centre_eV": -4.66, "lower_mark_eV": -4.9, "upper_mark_eV": -3.7}, "Bi 6s": {"electrons_per_atom": 1.9, "centre_eV": -10.83, "lower_mark_eV": -11.3, "upper_mark_eV": -7.6}, "Bi 6p": {"electrons_per_atom": 4.4, "centre_eV": -2.24, "lower_mark_eV": -4.6, "upper_mark_eV": -0.5}}, "states_at_the_fermi_level_per_eV_per_atom": 0.39, "mean_states_per_eV_per_atom_in_ranges_from_the_fermi_level": {"−1.5 to 0 eV": 0.47, "−0.3 to 0 eV": 0.48, "0 to 0.3 eV": 0.37, "0 to 1.5 eV": 0.19}, "shares_at_the_fermi_level_percent": {"Bi 6p": 73, "Ba 5d": 12, "Ag 4d": 5, "Bi 6s": 1, "the rest": 9}, "states_at_the_fermi_level_per_eV_per_atom_of_its_element": {"Ba 5d": 0.23, "Ag 4d": 0.1, "Bi 6s": 0.015, "Bi 6p": 0.72}}, "ground_state": {"method": "r²SCAN+rVV10", "program": "our DFT code", "energy_above_hull_meV_per_atom": 84, "magnetic_order": "none"}, "notes_on_the_results": {"notes": ["Within 1.5 eV of the Fermi level the density of states, per eV and atom and averaged over about 0.1 eV, is highest (0.74) at the lower end of that range. Within 1.5 eV of the Fermi level it is lowest (0.095) at +0.60 eV.", "The remaining notes are on the crystal's structure and ground state.", "Spin–orbit coupling takes the ground state's density of states at the Fermi level from 0.39 to 0.31 per eV per atom."]}, "run_times": {"this_property": ["Our DFT code, r²SCAN+rVV10 single point with density of states, 2 runs (5 atoms, 8×8×8 k-mesh, 15×15×15 k-mesh for the density of states): 22 to 24 s each on 16 vCPUs (AMD EPYC).", "Of these, the runs added for the analysis of the shells (methods run: r²SCAN+rVV10) used 6.4 vCPU-minutes.", "Of these, the runs added for the analysis of the Fermi level (methods run: r²SCAN+rVV10) used 5.9 vCPU-minutes.", "A calculation may also rest on runs that weren't added for it."]}}